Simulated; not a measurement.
{"formula": "Y6Ge2As3Se", "space_group": "C2/m", "property": "relaxed structure and formation energy", "method": {"name": "r²SCAN", "program": "dft", "known_error": "On compounds other than oxides and halides in our tests, it missed measured formation enthalpies by 0.06 eV per atom and volumes by 1.6% on average. Its competing phases and elements may have used any of our builds. Put on one zero, their energies agreed within 0.13 meV per atom in nine of ten, but about one magnetic run in fifty ended in another state."}, "notes": ["A learned potential took the relaxation's first steps, and DFT finished it. No distortion of lower symmetry was looked for, except any that an order of spins or orbitals brings, so the crystal may be unstable against one.", "The hull is built from a list of measured and predicted phases of these elements, in the same method. Most of those were relaxed by a learned potential and then loosely by DFT, which in a few left the potential's cell as it was.", "In our tests the cohesive energies of 22 transition metals missed by 0.4 eV per atom on average, and a compound carries its elements' errors in proportion.", "The states at the Fermi level are averaged over about 0.1 eV.", "A label such as Y1 counts that element's sites, in the structure's order.", "The formation energy is relative to hcp Y (ferromagnetic in r²SCAN, unlike the real metal; the moments lower that metal by about 40 meV per Y atom), diamond Ge, black As (not its usual form) and trigonal Se.", "Our list of phases has no other structure of this formula, so none was compared."], "structure": {"cell": {"a": 18.057, "b": 4.069, "c": 8.352, "beta": 103.49}, "sites": [["Y", "4i", 0.1669, 0, 0.0864], ["Y", "4i", 0.1688, 0, 0.5834], ["Y", "4i", 0.4987, 0, 0.242], ["Ge", "4i", 0.334, 0, 0.1682], ["As", "2a", 0, 0, 0], ["As", "4i", 0.3358, 0, 0.6651], ["Se", "2c", 0, 0, 0.5]], "relaxed_in": "r²SCAN", "before_relaxation": {"source": "a calculated one from the Alexandria database", "space_group": "C2/m", "cell": {"a": 18.07, "b": 4.08, "c": 8.352, "beta": 103.39}, "sites": [["Y", "4i", 0.1663, 0, 0.0865], ["Y", "4i", 0.1682, 0, 0.5825], ["Y", "4i", 0.499, 0, 0.243], ["Ge", "4i", 0.3338, 0, 0.1676], ["As", "2a", 0, 0, 0], ["As", "4i", 0.3357, 0, 0.6655], ["Se", "2c", 0, 0, 0.5]]}}, "values": {"formation_energy_eV_per_atom": -1.574, "energy_above_hull_meV_per_atom": 47, "cohesive_energy_eV_per_atom": 5.21, "band_gap_eV": 0.0, "states_at_fermi_level_per_eV_per_atom": 0.29, "unenhanced_sommerfeld_coefficient_mJ_per_K2_per_mol_of_atoms": 0.69, "density_g_per_cm3": 5.47, "volume_Å3_per_atom": 24.86, "magnetic_order": "none", "dimensions_of_bonding": 3, "is_polar": false, "nearest_neighbours_Å": {"Y–As": 2.87, "Y–Ge": 2.89, "Y–Se": 2.96}, "neighbours": {"Y1": "3 As (2 at 2.91 and 1 at 2.93 Å) and 3 Ge (1 at 2.93 and 2 at 2.94 Å)", "Y2": "3 As (2 at 2.89 and 1 at 2.93 Å), 2 Ge at 2.91 Å and 1 Se at 2.96 Å [YAs₃Se, with angles of 89, 91 and 180°]", "Y3": "3 As (2 at 2.87 and 1 at 2.91 Å), 1 Ge at 2.89 Å and 2 Se at 2.96 Å", "Ge": "6 Y at 2.89 to 2.94 Å [octahedron]", "As1 and As2": "6 Y at 2.87 to 2.93 Å [AsY₆ octahedron]", "Se": "6 Y at 2.96 Å [SeY₆ octahedron, angles 87 to 93°]"}, "lowest_mixture_of_other_formulas": [{"formula": "Y6As5Se", "space_group": "C2/m", "share_of_atoms": 0.6, "formation_energy_eV_per_atom": -1.903, "structure_is_from": "Alexandria"}, {"formula": "YGe", "space_group": "Cmcm", "share_of_atoms": 0.267, "formation_energy_eV_per_atom": -0.977, "structure_is_from": "the Materials Project"}, {"formula": "Y2GeSe", "space_group": "I4_1/amd", "share_of_atoms": 0.133, "formation_energy_eV_per_atom": -1.643, "structure_is_by_analogy": true}], "energy_above_that_mixture_meV_per_atom": 47}, "notes_on_the_results": {"notes": ["Through its 3 As, Y1 shares edges with 3 Y, and corners with 9 Y (Y–As–Y 89 to 180°). Through its 3 As and 1 Se, Y2 shares edges with 5 Y, and corners with 10 Y (Y–As/Se–Y 89 to 180°). Through its 3 As and 2 Se, Y3 shares edges with 8 Y, and corners with 9 Y (Y–As/Se–Y 90 to 180°). That count leaves out Ge.", "No lower state came from starting with parallel or opposed spins."]}, "run_times": {"relaxation_and_ground_state": ["The learned potential PET-MAD, first guess at the structure, which DFT may not use (12 atoms): 15 s on 4 vCPUs (AMD EPYC).", "r²SCAN single point, 4 runs (12 atoms): from 13 s (120 k-points, light settings) to 26 s (36 k-points, spin-polarised) on 4 vCPUs (AMD EPYC), summing to 70 s.", "r²SCAN single point, 9 runs: from 10 s (12 atoms, 120 k-points, spin-polarised, light settings) to 27 s (24 atoms, 60 k-points, spin-polarised, light settings) on 16 vCPUs (AMD EPYC), summing to 2.7 min.", "r²SCAN relaxation (12 atoms, 144 k-points, 4 steps): 10 s on 16 vCPUs (AMD EPYC).", "r²SCAN single point with band energies (12 atoms, 160 k-points, bands at 225 k-points): 25 s on 16 vCPUs (AMD EPYC).", "Together these used 58 vCPU-minutes."]}}